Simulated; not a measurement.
{"step": "CH3CHCH2* → CH3CHCH* + H*", "face": "Ir(111)", "about": "Part of a network of reactions for the thermal atomic layer deposition of Ir on itself. The slab was cut from the crystal at rev-vdW-DF2's lattice (a = 3.859 Å), and is 11.1 Å thick, with its lowest 67% of atoms held. In rev-vdW-DF2's tests of this slab with Cl, CO and an adatom, a finer k-mesh than the energies' moved an energy of adsorption by up to 0.02 eV (1.0%), a wider cell (where the site was the same) by 0.05 eV (2.3%), and more held layers by 0.06 eV (2.9%), where the percentages are of those energies' mean size.", "method": "Plane-wave PAW DFT in our DFT code. rev-vdW-DF2 made the structures and vibrations, from starts that learned potentials proposed, and r²SCAN+rVV10, optB88-vdW and RPBE are single points on those structures. optB88-vdW is close kin to rev-vdW-DF2, so their agreement shows little, and RPBE has no dispersion, so it binds large fragments too weakly. A star marks what is adsorbed. Each fragment is alone in its cell on a clean face, where a film that grows is crowded and rough. Energies are electronic, with no zero-point energy unless they say so. The slab is Ir96, with its lowest 64 atoms held, in a cell of 1.03 nm² by 27.5 Å, with a dipole correction. Its k-mesh is 2×2 shifted for structures and 3×3 shifted for energies, which are extrapolated from a Gaussian smearing of 0.2 eV. Each energy had a search for lower electronic states. rev-vdW-DF2's also tested for a magnet, and the other methods have spin only where it found one. Wavenumbers are with the slab held still, so by the reduced mass the stretch of a bond to one of its atoms is too low, by up to about half where that atom is much the lighter. Reactants and products are each at their lowest found, and apart, from runs that aren't among those timed here. Free molecules and solids were relaxed in rev-vdW-DF2 too, in cells and meshes of their own, and each method has one cutoff for them and the slab. Atoms count as bonded within 1.22 times the sum of their covalent radii plus 0.1 Å, and hollows of different stacking aren't told apart.", "search": "The learned potential PET-MAD began 18 scans and 40 guesses with the bonds half made, and refined the lowest, which it also tried at 24 other places. Another learned potential climbed from 32 copies of the lowest tops. DFT tried 3 of the lowest paths, and a lower one may exist. Moves between sites and conformers are taken to be faster than the step. One calculator jumped between all these structures, which is the likely cause of any warning on its trajectory's energy.", "known_errors": ["Against 15 barriers of small molecules on Ru, Rh, Ir and NiAl, derived from measurements (three are those of functionals that match molecular beams, one of them RPBE), the mean absolute error was 0.41 eV (46% of the mean size) in rev-vdW-DF2, 0.50 (55%) in r²SCAN+rVV10, 0.35 (39%) in optB88-vdW and 0.16 (18%) in RPBE. On average rev-vdW-DF2 put the 7 from the gas 0.56 eV (77%) too low, the 5 splittings on the surface 0.29 eV (31%) too low and the 3 recombinations 0.28 eV (22%) too high. In rev-vdW-DF2, 29 differences between them of over 0.2 eV (0.87 on average) were 58% off, and 86% had the right sign. So rev-vdW-DF2 missed our pass mark (0.2 eV and 25%, with differences under 50% off and 85% right in sign). RPBE met it. Trends between faces are barely tested. No measured case had a halogen, a precursor or a large ligand, or was on Mo or a silicide.", "A random 162 steps were searched again on PET-MAD alone, about three times as hard and from another seed. In rev-vdW-DF2 its top was over 0.1 eV lower (about 14% of a typical barrier) in 24, and that much higher in 11. Only 10 of the lower ones were converged saddles that lead to the products, and those were at most 0.5 eV lower.", "As a test of the program alone, VASP made r²SCAN+rVV10 single points on the same structures for 1099 steps of smaller fragments without spin. Its barriers differed from our DFT code's by a mean 0.004 eV (0.6% of their mean size), and by at most 0.03."], "outcome": "The top is a saddle that was converged on DFT's forces, with a negative curvature along its mode. DFT relaxations from its two sides gave the structures before and after it. Those could stop at 0.05 eV/Å, so either may be a shelf and no true minimum.", "top_above_the_reactants_eV": {"rev-vdW-DF2": 0.25, "r²SCAN+rVV10": 0.17, "optB88-vdW": 0.37, "RPBE": 0.36, "range": "0.20 eV, 70% of their mean size (0.20 eV without RPBE)"}, "top_above_the_free_molecule_eV": {"rev-vdW-DF2": -1.11, "r²SCAN+rVV10": -1.42, "optB88-vdW": -0.97, "RPBE": -0.01, "range": "1.41 eV, 161% of their mean size (0.45 eV without RPBE)", "signs": "too near zero to tell"}, "reaction_energy_eV": {"rev-vdW-DF2": -0.23, "r²SCAN+rVV10": -0.3, "optB88-vdW": -0.15, "RPBE": -0.13, "range": "0.17 eV, 84% of their mean size (0.15 eV without RPBE)", "signs": "agree"}, "rates": {"about": "By transition-state theory, at kT/h over the highest in free energy of the top and the two sides, with no tunnelling, diffusion or count of equivalent paths. Where two fragments meet, a constant is per site, and is to be multiplied by both coverages. The adsorbate's atoms vibrate harmonically on a rigid slab, with imaginary modes and those under 50 cm⁻¹ raised to that, which understates the entropy of what is loosely bound.", "°C": [200, 300, 400], "forward": {"rev-vdW-DF2_zero_point_change_to_the_top_eV": -0.14, "rev-vdW-DF2_prefactor_over_the_top_at_300_°C_per_s": "2.5e+12", "log10_rate_constant_per_s": {"rev-vdW-DF2": [11.2, 11.4, 11.6], "r²SCAN+rVV10": [12.0, 12.1, 12.2], "optB88-vdW": [9.9, 10.4, 10.7], "RPBE": [10.0, 10.5, 10.8], "range": [2.1, 1.7, 1.5], "range_without_RPBE": [2.1, 1.7, 1.5]}}, "backward": {"rev-vdW-DF2_zero_point_change_to_the_top_eV": 0.0, "rev-vdW-DF2_prefactor_over_the_top_at_300_°C_per_s": "4.9e+12", "log10_rate_constant_per_s": {"rev-vdW-DF2": [7.6, 8.5, 9.1], "r²SCAN+rVV10": [7.6, 8.5, 9.1], "optB88-vdW": [7.2, 8.2, 8.8], "RPBE": [7.5, 8.4, 9.1], "range": [0.4, 0.3, 0.3], "range_without_RPBE": [0.4, 0.3, 0.3]}}, "from_the_gas": {"about": "Of an ideal gas that is trapped at every collision, and then either leaves or takes this step, on 15 sites a nm².", "collisions_per_site_and_s_at_10_Pa": [12000.0, 11000.0, 10000.0], "log10_chance_per_collision": {"rev-vdW-DF2": [0.0, 0.0, 0.0], "r²SCAN+rVV10": [0.0, 0.0, 0.0], "optB88-vdW": [0.0, 0.0, 0.0], "RPBE": [-4.4, -4.4, -4.5], "range": [4.4, 4.4, 4.5], "range_without_RPBE": [0.0, 0.0, 0.0]}}}, "in_rev-vdW-DF2": {"apart": {"CH3CHCH2*": "C to 1 Ir (×2)", "CH3CHCH*": "C to 2 Ir; C to 1 Ir", "H*": "H to 1 Ir"}, "along_the_path": {"before": {"eV_against_the_top_on_the_structures_mesh": -0.09, "parting_C1–H3_Å": 1.18, "bonded": "C to 2 Ir; H to 1 Ir; C to 1 Ir"}, "top": {"eV_against_the_top_on_the_structures_mesh": 0.0, "parting_C1–H3_Å": 1.49, "bonded": "C to 2 Ir; H to 1 Ir; C to 1 Ir"}, "after": {"eV_against_the_top_on_the_structures_mesh": -0.37, "parting_C1–H3_Å": 2.81, "bonded": "C to 2 Ir; H to 2 Ir; C to 1 Ir"}}, "at_the_top": {"bonds_to_the_slab_Å": {"C1–Ir(s)": [2.1, 2.22], "H3–Ir(s)": [1.66], "C4–Ir(s)": [2.13]}, "own_bonds_Å": {"C1–H2": 1.1, "C1–C4": 1.49, "C4–H5": 1.1, "C4–C6": 1.52, "C6–H7": 1.11, "C6–H8": 1.1, "C6–H9": 1.1}, "bader_charge_e": -0.13, "bader_charges_e": {"C1": -0.22, "H2": 0.07, "H3": 0.01, "C4": -0.07, "H5": 0.03, "C6": 0.02, "H7": 0.0, "H8": 0.0, "H9": 0.02}, "work_function_eV": {"clean": 5.75, "with_it": 5.05}, "d_band_centre_of_the_bonded_atoms_when_clean_eV": -2.13, "largest_move_of_a_slab_atom_Å": 0.12, "wavenumbers_cm-1": "684i 117 161 236 253 276 432 471 558 639 875 903 928 985 1030 1100 1134 1268 1342 1414 1419 1940 2892 2919 2927 2949 3009", "structure_Å": "C1 0.00 0.00 1.75; H2 -0.74 0.21 2.54; H3 0.37 1.45 1.78; C4 1.26 -0.71 2.10; H5 1.02 -1.71 2.50; C6 2.24 -0.01 3.03; H7 1.77 0.15 4.02; H8 2.54 0.98 2.64; H9 3.15 -0.61 3.17; Ir(s) -0.91 -0.92 0.10; Ir(s) 0.44 1.45 0.12; Ir(s) 1.88 -0.97 0.08"}}, "notes": ["No barrier was sought between the gas and its adsorbed state."], "run_times": ["a search for a fragment's poses with the learned potential PET-MAD (105 atoms): 489 s on 16 vCPUs (AMD EPYC).", "a search for a step's saddles with the learned potential PET-MAD (105 atoms): 608 s on 16 vCPUs (AMD EPYC).", "rev-vdW-DF2 search for a saddle and its ends in our DFT code, with the learned potential PET-MAD choosing the steps (105 atoms): 938 s on 16 vCPUs (AMD EPYC).", "rev-vdW-DF2 relaxation of a slab in our DFT code (96 atoms): 58 s on 16 vCPUs (AMD EPYC).", "rev-vdW-DF2 single point on a slab in our DFT code, with a search for lower electronic states, 3 runs (96 to 105 atoms): 30 to 658 s each on 16 vCPUs (AMD EPYC).", "r²SCAN+rVV10 single point on a slab in our DFT code, with a search for lower electronic states, 2 runs (96 to 105 atoms): 206 to 294 s each on 16 vCPUs (AMD EPYC).", "optB88-vdW single point on a slab in our DFT code, with a search for lower electronic states, 2 runs (96 to 105 atoms): 52 to 159 s each on 16 vCPUs (AMD EPYC).", "RPBE single point on a slab in our DFT code, with a search for lower electronic states, 2 runs (96 to 105 atoms): 39 to 99 s each on 16 vCPUs (AMD EPYC).", "searches for saddles and their ends with a learned potential, and not DFT (105 atoms): 20 s on one shared H100.", "rev-vdW-DF2 force constants of an adsorbate by finite differences in our DFT code, 2 runs (105 atoms): 836 to 1,051 s each on 16 vCPUs (AMD EPYC)."]}